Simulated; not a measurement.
{"formula": "YB5O9", "space_group": "P2_1/c", "property": "orbital make-up of the electronic states", "method": {"name": "r²SCAN, with Löwdin's projections of the states", "program": "our DFT code", "known_error": "In our tests on 61 crystals, our DFT code and VASP agreed within 0.05 eV on a centre and 1 point on a share nine times in ten, but another choice of orbitals often changes a share by 10 to 60% of itself, and typically moves a centre by 0.1 eV, or by 0.3 for an early metal's d and 0.7 for a metal's p."}, "notes": ["Our DFT code projects the states on free atoms' orbitals, made orthogonal by Löwdin's method, and our own script averages over energy, so counts and shares are approximate.", "A shell's centre is the mean energy of the middle 80% of its filled states, over all its element's atoms, and its marks are the means around their 10% and 90% points. Its count includes its share of the bonds, so a formally empty shell has one too.", "What a shell has below the lowest energy that is counted, as in the 2s bands of N, O and F, is left out, so its count can be short.", "Energies are from the valence-band top, and states are counted down to −12 eV. A shell may have gaps between its marks, so its centre is a mean and needn't be a level. Weight in a distant band can pull a mark far out, and the centre too.", "The shares of the highest filled and the lowest empty state are means over any states that are degenerate with them. Those within 0.3 eV can differ, since a flatter band nearby can outweigh that state.", "The rest of the states lies in shells that aren't named, such as most elements' outer s, or in no orbital, as between the atoms. Most metals' empty p shells aren't projected on, so their neighbours' counts and shares take in part of that weight.", "The d shell of Y is wide enough to take in part of the neighbours' states, so its weight in the filled states can be too high.", "The remaining notes are on the crystal's structure and ground state.", "The gap in r²SCAN is typically 20 to 30% too narrow, by our tests."], "values": {"filled_shells": {"Y 4d": {"electrons_per_atom": 1.0, "centre_eV": -2.86, "lower_mark_eV": -5.9, "upper_mark_eV": -0.9}, "B 2p": {"electrons_per_atom": 1.1, "centre_eV": -5.27, "lower_mark_eV": -7.8, "upper_mark_eV": -2.4}, "O 2p": {"electrons_per_atom": 4.9, "centre_eV": -3.2, "lower_mark_eV": -7.5, "upper_mark_eV": -0.6}}, "shares_within_0.3_eV_of_the_valence_band_top_percent": {"O 2p": 97, "Y 4d": 1, "B 2p": 1, "the rest": 1}, "shares_within_0.3_eV_of_the_conduction_band_bottom_percent": {"Y 4d": 82, "B 2p": 8, "O 2p": 6, "the rest": 4}, "shares_of_the_highest_filled_state_percent": {"O 2p": 98, "Y 4d": 1, "the rest": 1}, "shares_of_the_lowest_empty_state_percent": {"Y 4d": 81, "B 2p": 8, "O 2p": 6, "the rest": 5}}, "structure": {"cell": {"a": 6.317, "b": 11.37, "c": 8.007, "beta": 105.42}, "sites": [["Y", "4e", 0.2533, 0.1798, 0.1395], ["B", "4e", 0.0004, 0.5959, 0.7212], ["B", "4e", 0.2128, 0.0583, 0.4489], ["B", "4e", 0.2651, 0.7481, 0.3291], ["B", "4e", 0.2985, 0.6251, 0.5872], ["B", "4e", 0.3695, 0.0291, 0.7554], ["O", "4e", 0.0642, 0.6151, 0.5613], ["O", "4e", 0.0726, 0.6996, 0.8366], ["O", "4e", 0.0849, 0.0161, 0.2951], ["O", "4e", 0.2404, 0.0978, 0.8286], ["O", "4e", 0.2669, 0.1737, 0.4466], ["O", "4e", 0.2912, 0.5142, 0.0902], ["O", "4e", 0.3556, 0.6554, 0.4297], ["O", "4e", 0.3863, 0.7179, 0.7193], ["O", "4e", 0.4123, 0.5143, 0.6591]], "relaxed_in": "r²SCAN", "starting_structure": "a calculated one from the Materials Project"}, "ground_state": {"method": "r²SCAN", "program": "our DFT code", "energy_above_hull_meV_per_atom": 0, "magnetic_order": "none"}, "run_times": {"this_property": ["Our DFT code, r²SCAN single point with density of states (60 atoms, 48 k-points, 315-point k-mesh for the density of states): 2.0 min on 16 vCPUs (AMD EPYC)."]}}